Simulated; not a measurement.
{"formula": "TiZn3", "space_group": "Pm-3m", "property": "phonon spectrum", "method": {"name": "harmonic phonons by finite displacements in r²SCAN", "program": "The DFT code for the forces and phonopy 4.13 for the interpolation, with our own scripts for the force constants and sums", "known_error": "In our tests on crystals that r²SCAN makes magnetic metals, the highest optical frequency at Γ, without any longitudinal shift, was typically 4% from the measured one and at worst 19% (12 crystals), but it gave a stable ferromagnet (hcp Co) a large imaginary mode in two programs."}, "notes": ["The force constants are from frozen waves at 5 distinct wavevectors, on a superlattice that is at least 10 Å across.", "The electrons are smeared by 0.15 eV, which weakens any anomaly that comes from the Fermi surface.", "The sums over the modes are given whether or not the crystal survives to each temperature, and leave out anharmonicity, thermal expansion, the electrons' part and the spins' part.", "The k-points can move a metal's low modes far: in our tests a denser mesh raised one by half in one metal, and made a large imaginary one real in another.", "The spectrum is that of this magnetic state, and weak moments that the real metal lacks could hide an instability.", "An instability that the Fermi surface causes between the calculated wavevectors could be missed, as could a weak one to a uniform strain.", "The Debye temperature is that of a Debye spectrum with the same mean frequency, and can lie far from the usual one, which rests on the sound waves.", "The dispersion's lines are in the reciprocal axes of the conventional cell, and run from Γ up to the wave that doubles the primitive cell. A point with * is interpolated, which is least sure for the lowest branches, and can make a real mode imaginary."], "caution": "The crystal's structure or ground state is in some doubt; see the notes after the results.", "values": {"has_imaginary_modes": false, "highest_frequency_cm-1": 267, "optical_frequencies_at_gamma_cm-1": [148, 148, 148, 152, 152, 152, 267, 267, 267], "frequencies_at_zone_boundary_cm-1": {"R": [89, 89, 89, 96, 96, 142, 142, 142, 193, 257, 257, 257], "M": [99, 111, 126, 126, 135, 148, 148, 148, 179, 250, 250, 266], "X": [100, 100, 117, 126, 126, 152, 162, 162, 162, 231, 259, 259]}, "dispersion_cm-1": {"(ζ, 0, 0)": {"ζ = 0": [0, 0, 0, 148, 148, 148, 151, 151, 151, 267, 267, 267], "ζ = 1/8*": [37, 37, 48, 147, 147, 148, 150, 151, 151, 264, 266, 266], "ζ = 1/4*": [69, 69, 91, 140, 140, 141, 155, 155, 155, 253, 264, 264], "ζ = 3/8*": [91, 91, 116, 131, 131, 142, 159, 159, 160, 239, 261, 261], "ζ = 1/2": [100, 100, 117, 126, 126, 152, 162, 162, 162, 231, 259, 259]}, "(ζ, ζ, 0)": {"ζ = 0": [0, 0, 0, 148, 148, 148, 151, 151, 151, 267, 267, 267], "ζ = 1/8*": [37, 51, 75, 141, 149, 149, 149, 150, 155, 262, 264, 266], "ζ = 1/4*": [71, 91, 121, 122, 145, 148, 149, 154, 164, 250, 257, 263], "ζ = 3/8*": [96, 108, 114, 131, 144, 146, 149, 153, 174, 248, 252, 264], "ζ = 1/2": [99, 111, 126, 126, 135, 148, 148, 148, 179, 250, 250, 266]}, "(ζ, ζ, ζ)": {"ζ = 0": [0, 0, 0, 148, 148, 148, 151, 151, 151, 267, 267, 267], "ζ = 1/8*": [51, 51, 92, 140, 140, 147, 152, 152, 159, 260, 263, 263], "ζ = 1/4": [87, 87, 120, 120, 142, 144, 152, 152, 177, 248, 258, 258], "ζ = 3/8*": [96, 96, 106, 106, 134, 142, 142, 142, 183, 252, 257, 257], "ζ = 1/2": [89, 89, 89, 96, 96, 142, 142, 142, 193, 257, 257, 257]}}, "density_of_states": {"bin_width_cm-1": 20, "percent_of_modes": [0, 0, 1, 2, 12, 10, 14, 28, 8, 0, 0, 1, 17, 7]}, "mean_frequency_cm-1": 162, "mean_frequency_by_element_cm-1": {"Ti": 227, "Zn": 140}, "debye_temperature_of_the_mean_frequency_K": 311, "widest_gap_cm-1": 38, "branch_groups": [{"branches": 9, "range_cm-1": [0, 193], "kinetic_energy_percent": {"Zn": 93}}, {"branches": 3, "range_cm-1": [231, 267], "kinetic_energy_percent": {"Ti": 79, "Zn": 21}}], "zero_point_energy_meV_per_atom": 30.1, "vibrational_free_energy_meV_per_atom": {"50 K": 30, "100 K": 26, "200 K": 8, "298 K": -22, "600 K": -156, "1000 K": -393}, "vibrational_entropy_J_per_K_mol_atoms": {"50 K": 2.7, "100 K": 10.8, "200 K": 24.3, "298 K": 33.5, "600 K": 50.4, "1000 K": 63.0}, "isochoric_heat_capacity_J_per_K_mol_atoms": {"50 K": 7.0, "100 K": 16.2, "200 K": 22.1, "298 K": 23.6, "600 K": 24.6, "1000 K": 24.8}, "isochoric_specific_heat_at_298_K_J_per_g_K": 0.386, "mean_on_site_force_constant_N_per_m": {"Ti": 154, "Zn": 83}, "rms_displacement_along_one_axis_at_298_K_Å": {"Ti": 0.072, "Zn": 0.088}, "rms_displacement_along_one_axis_at_0_K_Å": {"Ti": 0.042, "Zn": 0.045}}, "structure": {"cell": {"a": 3.878}, "sites": [["Ti", "1a", 0, 0, 0], ["Zn", "3c", 0, 0.5, 0.5]], "relaxed_in": "r²SCAN", "starting_structure": "a measured one from the Crystallography Open Database"}, "ground_state": {"method": "r²SCAN", "program": "dft", "energy_above_hull_meV_per_atom": 1, "magnetic_order": "antiferromagnetic"}, "notes_on_the_results": {"notes": ["The zone's boundary is listed only where a wave doubles the cell. The softest mode there has 53% of its kinetic energy on Zn and 47% on Ti. Ti moves furthest.", "The forces are those of its calculated antiferromagnetic order at 0 K.", "The remaining notes are on the crystal's structure and ground state.", "Only some starts reach its moments, and DFT often gives such a metal moments that the real one lacks, so this one's may not be real."]}, "run_times": {"this_property": ["r²SCAN single point (8 atoms, 12×12×12 k-mesh, spin-polarised): 28 s on 4 vCPUs (Intel Xeon).", "r²SCAN single point, 8 runs (spin-polarised): from 46 s (8 atoms, 12×12×12 k-mesh) to 3.5 min (16 atoms, 864 k-points) on 16 vCPUs, summing to 19 min.", "phonopy, phonon spectrum and thermal properties from given force constants (4 atoms): 2 s on 4 vCPUs (Intel Xeon).", "phonopy, phonon density of states from given force constants (4 atoms): 1 s on 4 vCPUs (Intel Xeon).", "phonopy, phonon dispersion from given force constants (4 atoms): 2 s on 4 vCPUs (Intel Xeon).", "Together these used 5.0 vCPU-hours."]}}